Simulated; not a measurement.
{"formula": "VNi4Cu3", "space_group": "I4/mmm", "property": "magnetic ground state among collinear orders", "method": {"name": "r²SCAN", "program": "dft", "known_error": "On metals of V to Ni other than oxides and halides in our tests, it told rightly whether a magnet has a net moment or is an antiferromagnet in 82 of 96, made strong magnets' net moments 14% too large on average, and gave moments to 13 of 22 that have no magnetic order. Its competing phases and elements may have used any of our builds. Put on one zero, their energies agreed within 0.13 meV per atom in nine of ten, but about one magnetic run in fifty ended in another state."}, "structure": {"cell": {"a": 3.601, "c": 13.634}, "sites": [["V", "2a", 0, 0, 0], ["Ni", "8g", 0, 0.5, 0.1218], ["Cu", "2b", 0, 0, 0.5], ["Cu", "4e", 0, 0, 0.2523]], "relaxed_in": "r²SCAN", "starting_structure": "a calculated one from the Alexandria database"}, "values": {"magnetic_order": "none", "kind_of_order_is_decided_in_this_method": true, "net_moment_μB_per_formula_unit": 0.0}, "ground_state": {"method": "r²SCAN", "program": "dft", "energy_above_hull_meV_per_atom": 75}, "notes_on_the_results": {"notes": ["No lower state came from starting with parallel or opposed spins."]}}